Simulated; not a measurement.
{"formula": "SrSeO3", "space_group": "Pnma", "property": "relaxed structure and formation energy", "method": {"name": "r²SCAN", "program": "dft", "known_error": "On oxides and halides in our tests, it missed measured formation enthalpies by 0.07 eV per atom and volumes by 1% on average. Its competing phases and elements may have used any of our builds. Put on one zero, their energies agreed within 0.13 meV per atom in nine of ten, but about one magnetic run in fifty ended in another state."}, "notes": ["A learned potential took the relaxation's first steps, and DFT finished it. No distortion of lower symmetry was looked for, except any that an order of spins or orbitals brings, so the crystal may be unstable against one.", "The hull is built from a list of measured and predicted phases of these elements, in the same method. Most of those were relaxed by a learned potential and then loosely by DFT, which in a few left the potential's cell as it was.", "A label such as O1 counts that element's sites, in the structure's order.", "The formation energy is relative to fcc Sr (ferromagnetic in r²SCAN, unlike the real metal; the moments lower that metal by about 8 meV per Sr atom), trigonal Se and O₂ molecules.", "The gap in r²SCAN is typically 20 to 30% too narrow, by our tests."], "values": {"formation_energy_eV_per_atom": -2.052, "energy_above_hull_meV_per_atom": 0, "cohesive_energy_eV_per_atom": 4.62, "band_gap_eV": 4.4, "gap_is_direct": false, "least_direct_gap_eV": 4.49, "density_g_per_cm3": 4.65, "volume_Å3_per_atom": 15.31, "magnetic_order": "none", "dimensions_of_bonding": 3, "is_polar": false, "nearest_neighbours_Å": {"Se–O": 1.7, "Sr–O": 2.64}, "neighbours": {"Sr": "9 O (7 at 2.64 to 2.68 and 2 at 3.02 Å)", "Se": "3 O at 1.70 Å [SeO₃ trigonal pyramid]", "O1": "1 Se at 1.70 Å and 3 Sr (1 at 2.65 and 2 at 3.02 Å)", "O2": "1 Se at 1.70 Å and 3 Sr (1 at 2.64, 1 at 2.67 and 1 at 2.68 Å)"}, "lowest_mixture_of_other_formulas": [{"formula": "Sr2(Se2O5)(SeO3)", "space_group": "P-1", "share_of_atoms": 0.709, "formation_energy_eV_per_atom": -1.76, "structure_is_by_analogy": true}, {"formula": "Sr3SeO6", "space_group": "Cc", "share_of_atoms": 0.273, "formation_energy_eV_per_atom": -2.318, "structure_is_by_analogy": true}, {"formula": "SrSe", "space_group": "Fm-3m", "share_of_atoms": 0.018, "formation_energy_eV_per_atom": -2.376, "structure_is_from": "the Materials Project"}], "energy_above_that_mixture_meV_per_atom": -129}, "measured": ["Measured on SrSeO3 (phase not stated): formation enthalpy -250.4 kcal/mol (298 K).", "Measured on SrSeO3 (phase not stated): formation enthalpy -250.4 kcal/mol, or -2.172 eV/atom (298 K).", "Measured on SrSeO3 (phase not stated): formation enthalpy -1051.8 kJ/mol (298.15 K, reaction calorimetry).", "Measured on SrSeO3 (P21/m): volume 15.29 Å³/atom (295 K, diffraction)."], "structure": {"cell": {"a": 12.519, "b": 5.475, "c": 4.467}, "sites": [["Sr", "4c", 0.1498, 0.25, 0.0279], ["Se", "4c", 0.421, 0.25, 0.9983], ["O", "4c", 0.4452, 0.25, 0.6241], ["O", "8d", 0.1647, 0.5103, 0.5331]], "relaxed_in": "r²SCAN", "before_relaxation": {"source": "a calculated one from the Materials Project", "space_group": "Pnma", "cell": {"a": 12.52, "b": 5.476, "c": 4.47}, "sites": [["Sr", "4c", 0.15, 0.25, 0.0269], ["Se", "4c", 0.4215, 0.25, 0.9971], ["O", "4c", 0.445, 0.25, 0.6212], ["O", "8d", 0.1645, 0.5096, 0.5322]]}}, "notes_on_the_results": {"notes": ["Through its 9 O, Sr shares edges with 8 Sr and 3 Se, and corners with 2 Sr and 3 Se. Through its 3 O, Se shares edges with 3 Sr, and corners with 3 Sr.", "Another structure of this formula, a measured one (COD 2213989) in space group P2_1/m, is level with the crystal, and has nearly the same volume.", "The relaxed crystal is itself among the listed phases, one from the Materials Project, and the Materials Project or the COD lists a sample in its space group.", "No moments survive from a start with parallel spins.", "The band gap is indirect, from the zone-boundary point k = (0, 0.5, 0.5) to a point near k = (0, 0.17, 0.43). The least direct gap lies at a point near k = (0, 0.22, 0.48). Here k is in the reciprocal axes of the conventional cell."]}, "run_times": {"relaxation_and_ground_state": ["r²SCAN single point, 2 runs (20 atoms): 20 s (40 k-points, spin-polarised) and 21 s (120 k-points) on 4 vCPUs (AMD EPYC).", "r²SCAN relaxation (20 atoms, 40 k-points, 5 steps): 9 s on 16 vCPUs (AMD EPYC).", "r²SCAN single point with band energies, 2 runs (20 atoms, 40 k-points): 10 s (bands at 34 k-points) and 11 s (bands at 60 k-points) on 16 vCPUs (AMD EPYC).", "r²SCAN single point with band energies, 2 runs (20 atoms, 40 k-points): 11 s (bands at 10 k-points) and 15 s (bands at 15 k-points) on 4 vCPUs (AMD EPYC).", "Together these used 12 vCPU-minutes."]}}